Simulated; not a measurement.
{"formula": "CuNi3O4", "space_group": "Cmmm", "property": "surface energy and band edges", "of": {"face": "(2 2 1)", "termination": "half a plane of CuNiO2, with O at 0.85 Å beneath it as cut"}, "method": {"name": "r²SCAN+U (U = 2.4 eV on Ni) on a slab, with HSE06 for the band edges that are marked so", "program": "dft"}, "notes": ["The cut leaves half of one plane on each side, and a face that ends in a whole plane can have very different values.", "The cut breaks 22.6 Ni–O (2.00 to 2.20 Å) and 7.5 Cu–O (2.00 to 2.39 Å) bonds per nm², for the two new faces together.", "With a U, the d or f electrons at a face may have several states, and no other was sought.", "The slab is bare and stoichiometric. A learned potential (PET-OMat) chose its cut and starting positions, from which r²SCAN+U relaxed it, with its middle held.", "The remaining notes are on the crystal's structure and ground state.", "r²SCAN binds monovalent Cu in oxides too weakly against divalent Cu and the metal, by about 0.1 eV for each Cu atom in our test against measurement. So it makes Cu₂O unstable against CuO and Cu, though the real one is stable.", "r²SCAN+U can choose the wrong magnetic order, or give one to a crystal that really has none."], "caution": "Some of these results are doubtful; see the notes after them.", "values": {"surface_energy_J_per_m2": null, "ionisation_energy_eV": null, "electron_affinity_eV": null}, "structure": {"cell": {"a": 5.825, "b": 8.785, "c": 2.901}, "sites": [["Cu", "2a", 0, 0, 0], ["Ni", "2b", 0.5, 0, 0], ["Ni", "4f", 0.25, 0.25, 0.5], ["O", "4h", 0.236, 0, 0.5], ["O", "4i", 0, 0.2718, 0]], "relaxed_in": "r²SCAN+U (U = 2.4 eV on Ni)", "starting_structure": "a calculated one from the Materials Project", "slab": {"atoms": 144, "thickness_A": 16.8, "surface_cell": {"a": 8.22, "b": 10.52, "gamma": 67.1}}}, "ground_state": {"method": "r²SCAN+U", "program": "dft", "energy_above_hull_meV_per_atom": 48, "magnetic_order": "antiferromagnetic", "kind_of_order_is_decided_in_this_method": false}, "notes_on_the_results": {"notes": ["The slab, or the cell that it's set against, may not have kept the crystal's state of spins and orbitals, since the slab has under a quarter of that cell's gap. So its figures are unreliable, and none is given as a value.", "The remaining notes are on the crystal's structure and ground state.", "The magnetic order is undecided, since the lowest states are too close to rank with confidence.", "The gap depends on the order: in r²SCAN+U and on the same k-points, another state, with a net moment of 1.0 μB per formula unit, has a gap that is 0.07 eV narrower.", "The crystal has moments on Cu, which has no U, and in our tests on such compounds the gap in r²SCAN+U was typically a third of HSE06's."], "on_the_method": {"known_error": "None applies, since it gives no value."}}, "run_times": {"this_property": ["The learned potential PET-OMat, first guess at the structure, which DFT may not use (16 atoms): 12 s on 4 vCPUs (AMD EPYC).", "The learned potential PET-OMat, screening and relaxations of candidate slabs, 3 runs (at most 96 atoms): from 30 s (1 face) to 5.3 min (13 faces) on 16 vCPUs (AMD EPYC), summing to 7.4 min.", "r²SCAN+U single point, 16 runs (spin-polarised): from 19 s (16 atoms, 200 k-points) to 19 min (96 atoms, 42 k-points, cell with vacuum) on 16 vCPUs (AMD EPYC), summing to 66 min.", "r²SCAN+U single point, 2 runs (144 atoms, 42 k-points, spin-polarised, cell with vacuum): 11 to 19 min each on 32 vCPUs (AMD EPYC).", "r²SCAN+U relaxation in a fixed cell, 10 runs (spin-polarised, cell with vacuum): from 61 s (48 atoms, 16 k-points, 5 steps) to 13 min (144 atoms, 9 k-points, 5 steps) on 16 vCPUs (AMD EPYC), summing to 51 min.", "r²SCAN+U relaxation in a fixed cell, 2 runs (144 atoms, 20 k-points, spin-polarised, cell with vacuum, 5 steps): 12 to 14 min each on 32 vCPUs (AMD EPYC).", "r²SCAN+U single point with band energies, 2 runs (spin-polarised): 11 s (16 atoms, 5×5×5 k-mesh, bands at 1 k-point) and 9.0 min (80 atoms, 100 k-points, bands at 28 k-points, cell with vacuum) on 16 vCPUs (AMD EPYC).", "r²SCAN+U single point with band energies (16 atoms, 48 k-points, bands at 1 k-point, spin-polarised): 17 s on 4 vCPUs (AMD EPYC).", "r²SCAN+U single point with band energies (144 atoms, 42 k-points, bands at 17 k-points, spin-polarised, cell with vacuum): 14 min on 32 vCPUs (AMD EPYC).", "HSE06 single point with band energies (16 atoms, 48 k-points, bands at 3 k-points, spin-polarised): 33 s on 16 vCPUs (AMD EPYC).", "HSE06 single point, 3 runs (spin-polarised, cell with vacuum): from 9.8 min (48 atoms, 16 k-points) to 26 min (96 atoms, 6 k-points) on 16 vCPUs (AMD EPYC), summing to 46 min.", "HSE06 single point (96 atoms, 6 k-points, spin-polarised, cell with vacuum): 20 min on 32 vCPUs (Intel Xeon).", "Together these used 97 vCPU-hours.", "These runs were for 4 cuts of its faces together."]}}